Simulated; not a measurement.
{"property": "migration barrier, by several methods", "host": "SiC", "host_structure": "4H", "defect": "interstitial P", "charge": -1, "unpaired_electrons": 0, "definition": "The highest point of the lowest path that was found on which the guest can travel without end in at least one direction, counted from the defect's lowest form (a form is a relaxed local minimum), at a fixed charge and spin. As for diffusion in equilibrium, the path needn't pass through that form, though a guest that starts there has to get out of it first. The guest may take a host atom's site while that atom stays beside it (within 3.3 Å for the lowest form, unless the path has a lower one, and about 4.7 Å on the way, or 0.3 Å more in the larger cell). It leaves out the energy to form the defect, and any trapping at others. That path is r²SCAN's, for travel within the (0 0 1) plane. A rough first look in r²SCAN tried the charges +3, +1, 0 and −1. This one was taken as the lowest of those over part of the gap. It needn't be the stable one at a given Fermi level.", "in_every_method": "The structures are r²SCAN's, in fixed supercells on the host's r²SCAN lattice, and the other methods' values are at those. A method shares the doubts of those that it builds on. There is no zero-point, thermal or spin–orbit term, and the two functionals have no added dispersion term. The values are for supercells with no spin polarisation, and a state with opposite moments on two parts of the defect can be lower. A charged cell has a uniform background, and no correction, which would nearly cancel in a barrier.", "check_against_measurements": "Only the two functionals were set against measurements of anything like this defect. The search can miss a lower form or path, which no later method would mend, and a measured barrier can include trapping or be along a harder direction.", "methods": [{"method": "r²SCAN", "program": "dft", "how": "Plane-wave PAW DFT, on the host's r²SCAN lattice, with the supercell fixed and all atoms free. Forms were relaxed from many starts and joined by climbing-image elastic bands, in r²SCAN at 420 eV, in 96 sites with one mean-value k-point. The search then went on from its low forms and hops in 400 sites with one mean-value k-point. In all it took 191 relaxations and 197 bands in r²SCAN. r²SCAN's barrier is from single points on the deciding structures, at 520 eV with 2×2×2 k-points. Those runs were made earlier, and aren't among the times below.", "known_error": "It missed 10 loosely measured barriers of interstitials, most in nitrides, by 0.43 eV on average (at worst 1.15 too low).", "barrier_eV": 1.35}, {"method": "HSE06", "program": "dft", "how": "r²SCAN's value, plus the change from r²SCAN to HSE06 in self-consistent single points, in 96 sites at 520 eV with one mean-value k-point.", "known_error": "With its own structures it did about as well as r²SCAN on those.", "barrier_eV": 1.41}, {"method": "RPA+ on r²SCAN's orbitals", "program": "dft", "how": "r²SCAN's value, plus the change from r²SCAN to exact exchange with random-phase correlation and a local short-range correction, evaluated once on r²SCAN's orbitals. That is for the whole cell of 96 sites at 500 eV, without the cores' correlation, at the one k-point (½, ½, 0).", "known_error": "It wasn't checked on this sort of defect, and was no nearer than r²SCAN to other guests' measured barriers. Another k-point moved its change by up to 0.24 eV in a test with a small gap, and by 0.03 or less in four others.", "barrier_eV": 1.32, "each_run_with_its_scf": ["10.5 minutes on 32 vCPUs, with 19 GiB", "9.7 minutes on 32 vCPUs, with 19 GiB"]}, {"method": "RPA+ on HSE06's orbitals", "program": "dft", "how": "HSE06's value, plus the change from HSE06 to exact exchange with random-phase correlation and a local short-range correction, evaluated once on HSE06's orbitals. That is for the whole cell of 96 sites at 500 eV, without the cores' correlation, at the one k-point (½, ½, 0).", "known_error": "It wasn't checked on this sort of defect, and was no nearer than r²SCAN to other guests' measured barriers. Other k-points moved its change by up to 0.05 eV in five hops in Si and Ge.", "barrier_eV": 1.32, "each_run_with_its_scf": ["13.3 minutes on 32 vCPUs, with 24 GiB", "12.1 minutes on 32 vCPUs, with 24 GiB"]}, {"method": "CCSD(T) embedded in RPA+", "program": "dft", "how": "The value in RPA+ on HSE06's orbitals, plus the change when coupled cluster with singles, doubles and perturbative triples replaces it for 54 electrons on and around 1 P, 6 C and 8 Si, in the same cell and at the same k-point. It keeps about 8 to 11 virtual natural orbitals for each occupied one, with an MP2 correction for more. The rest of the crystal stays in RPA+.", "known_error": "It wasn't checked on this sort of defect, and was no nearer than r²SCAN to other guests' measured barriers. A larger region or more virtual orbitals moved it by up to 0.03 eV in five simple closed-shell hops.", "barrier_eV": 1.3, "each_run_with_its_scf_and_rpa": ["36.7 minutes on 32 vCPUs, with 35 GiB", "30.3 minutes on 32 vCPUs, with 36 GiB"]}], "warnings_in_those_runs": {"correlation_precision": "With these settings, the correlated method runs partly below double precision."}, "structures": {"about": "r²SCAN's places in the smaller cell, in Å, of the atoms near the change, at the minimum and then at the saddle, where like atoms are paired by nearness. The saddle needn't lie beside the minimum, so the arrows needn't show a single hop, and an atom's periodic image may be nearer to the guest than the place that is shown. A star marks CCSD(T)'s region.", "unit_cell_ang": [[3.078, 0.0, 0.0], [-1.539, 2.665, 0.0], [0.0, 0.0, 10.077]], "supercell_ang": [[0.0, 0.0, 10.077], [0.0, 10.661, 0.0], [-9.233, -5.33, 0.0]], "atoms": ["P* 0.00 0.00 0.00 → 1.33 -0.23 0.17", "C* -1.75 -1.88 -0.18 → -0.40 -0.22 -0.18", "C* -1.07 -3.22 -0.17 → -1.65 -2.76 -0.03", "Si* -1.53 -4.67 0.64 → -1.62 -4.49 0.60", "Si* -3.26 -1.60 0.62 → -3.13 -1.79 0.59", "Si* 0.00 -2.06 0.65 → -0.12 -1.92 0.60", "Si* -1.80 0.98 0.67 → -1.65 0.88 0.60", "Si* -0.05 -0.01 -2.15 → -0.12 -0.05 -1.99", "Si* -1.55 -2.62 -1.89 → -1.61 -2.69 -1.93", "Si* 1.72 1.03 0.67 → 1.95 1.47 1.02", "C* 3.10 0.03 -0.04 → 3.33 -0.17 -0.17", "Si* 3.06 -1.74 0.59 → 3.01 -1.86 0.58", "C* 0.01 -5.49 -0.02 → -0.08 -5.34 -0.02", "C* -3.28 0.15 -0.02 → -3.17 -0.02 -0.03", "C* 1.62 -2.69 -0.03 → 1.46 -2.80 -0.07", "Si 3.03 0.01 -1.93 → 3.04 -0.04 -1.98", "C -1.62 -4.45 -2.59 → -1.60 -4.46 -2.56", "C -3.15 -1.78 -2.59 → -3.14 -1.78 -2.56", "C 1.52 0.90 2.52 → 1.49 1.01 2.73", "Si -0.08 -5.32 -1.90 → -0.06 -5.34 -1.91", "Si -3.15 -0.02 -1.91 → -3.15 -0.01 -1.92", "C -1.62 0.89 -2.59 → -1.63 0.89 -2.59", "C -0.03 -1.79 -2.64 → -0.07 -1.82 -2.60", "Si 1.47 -4.47 0.58 → 1.48 -4.51 0.59", "C 1.51 0.91 -2.61 → 1.47 0.89 -2.54", "Si 1.48 -0.90 3.10 → 1.47 -0.86 3.04", "C -3.13 -5.36 -0.03 → -3.12 -5.35 -0.01", "C -4.67 -2.65 -0.03 → -4.65 -2.65 -0.04", "C -1.61 -4.50 2.51 → -1.60 -4.45 2.49", "C -3.18 -1.76 2.50 → -3.14 -1.78 2.48", "C -0.07 -1.83 2.51 → -0.08 -1.79 2.48", "C -1.61 2.69 -0.03 → -1.60 2.65 -0.02", "C 1.55 2.71 -0.04 → 1.48 2.87 -0.04", "C -1.63 0.90 2.52 → -1.59 0.89 2.49", "Si 1.48 -2.67 -1.91 → 1.47 -2.69 -1.94", "C 3.02 -1.77 2.48 → 3.02 -1.78 2.47"]}, "run_times": ["r²SCAN single point, in the DFT code, 2 runs (97 atoms): 9 s each on 16 vCPUs (AMD EPYC, Intel Xeon).", "HSE06 single point, in the DFT code, 2 runs (97 atoms): 30 to 35 s each on 16 vCPUs (AMD EPYC, Intel Xeon).", "RPA+ single point on r²SCAN's orbitals, in the DFT code, 2 runs (97 atoms): 581 to 633 s each on 32 vCPUs (AMD EPYC).", "RPA+ single point on HSE06's orbitals, in the DFT code, 2 runs (97 atoms): 726 to 803 s each on 32 vCPUs (AMD EPYC).", "CCSD(T) within RPA+ single point on HSE06's orbitals, in the DFT code, 2 runs (97 atoms): 1,818 to 2,203 s each on 32 vCPUs (AMD EPYC)."]}